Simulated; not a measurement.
{"formula": "Sr6Ca2CoFe7O24", "space_group": "Cmm2", "property": "Bader charges", "method": {"name": "r²SCAN+U (U = 2.3 eV on Co and 2.5 eV on Fe), with Bader's analysis of the density", "program": "our DFT code", "known_error": "In our tests on over 100 crystals, our DFT code's and VASP's mean charges of an element differed by 0.01 e in the median, and by about 0.3 e at most, in perchlorates, where our DFT code's match a calculation with all the electrons."}, "notes": ["Sites are numbered by element in the order of the structure's list, and are given only where an element's atoms differ by 0.05 e or more.", "A Bader charge is not an oxidation state: in a salt it's usually smaller, and in an alloy it also counts how the atoms share the space.", "Our own script averages the atoms' charges, and gives any maximum of the density on a bond between two like atoms of a non-metal or metalloid to those atoms.", "Electrons between the atoms, as in an electride, count as an atom's unless the density has a maximum there.", "The remaining notes are on the crystal's structure and ground state.", "r²SCAN+U can choose the wrong magnetic order, or give one to a crystal that really has none."], "caution": "The crystal's structure or ground state is in some doubt; see the notes after the results.", "values": {"mean_charges_e": {"Sr": 1.63, "Ca": 1.65, "Co": 1.77, "Fe": 1.97, "O": -1.19}, "charges_of_unlike_sites_e": {"O1": -1.17, "O2": -1.15, "O3": -1.19, "O4": -1.21, "O5": -1.18, "O6": -1.21, "O7": -1.21, "O8": -1.19, "O9": -1.2, "O10": -1.2}, "mean_basin_volumes_Å3": {"Sr": 15.0, "Ca": 12.0, "Co": 6.8, "Fe": 6.6, "O": 11.8}}, "structure": {"cell": {"a": 10.855, "b": 10.865, "c": 7.633}, "sites": [["Sr", "4d", 0.2502, 0, 0], ["Sr", "4d", 0.25, 0, 0.4964], ["Sr", "4e", 0, 0.2502, -0.0006], ["Ca", "4e", 0, 0.2512, 0.493], ["Co", "2a", 0, 0, 0.249], ["Fe", "2a", 0, 0, 0.7454], ["Fe", "2b", 0, 0.5, 0.2495], ["Fe", "2b", 0, 0.5, 0.7465], ["Fe", "4c", 0.25, 0.25, 0.2497], ["Fe", "4c", 0.25, 0.25, 0.7466], ["O", "2a", 0, 0, 0.0109], ["O", "2a", 0, 0, 0.4856], ["O", "2b", 0, 0.5, 0.4978], ["O", "2b", 0, 0.5, 0.9985], ["O", "4c", 0.25, 0.25, 0.5004], ["O", "4c", 0.25, 0.25, 0.9959], ["O", "8f", 0.1224, 0.124, 0.745], ["O", "8f", 0.1276, 0.1305, 0.2517], ["O", "8f", 0.1237, 0.3746, 0.2517], ["O", "8f", 0.1238, 0.3745, 0.7449]], "relaxed_in": "r²SCAN+U (U = 2.3 eV on Co and 2.5 eV on Fe)", "starting_structure": "a calculated one from the Materials Project"}, "ground_state": {"method": "r²SCAN+U", "program": "our DFT code", "energy_above_hull_meV_per_atom": 27, "magnetic_order": "ferromagnetic"}, "notes_on_the_results": {"notes": ["The remaining notes are on the crystal's structure and ground state.", "The crystal comes out as a metal with its U, which suits insulators: a U favours moments, and an order of charges or orbitals that would open a gap can be missed."]}, "run_times": {"this_property": ["Our DFT code, r²SCAN+U single point with Bader charges (40 atoms, 200 k-points, spin-polarised): 10 min on 16 vCPUs (Intel Xeon)."]}}